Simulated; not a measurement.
{"formula": "Fe2Pd8Cu", "space_group": "C2/m", "property": "magnetic ground state among collinear orders", "method": {"name": "r²SCAN", "program": "dft", "known_error": "On metals of V to Ni other than oxides and halides in our tests, it told rightly whether a magnet has a net moment or is an antiferromagnet in 82 of 96, made strong magnets' net moments 14% too large on average, and gave moments to 13 of 22 that have no magnetic order. Its competing phases and elements may have used any of our builds. Put on one zero, their energies agreed within 0.13 meV per atom in nine of ten, but about one magnetic run in fifty ended in another state."}, "notes": ["The moments are spins alone, and a site's is that within a sphere whose radius is about 0.4 of its atom's shortest bond.", "A label such as Pd1 counts that element's sites, in the structure's order.", "Moments that are too large can reverse the polarisation's sign, as they do in iron.", "r²SCAN puts the magnetic metals Cr, Fe and Co too low in energy beside many of their compounds, so one that has been made can seem unstable, most of all where that element is among its competing phases.", "In our tests r²SCAN made most magnetic metals' net moments too large, a few by over half. A weak moment can be several times too large, and even a large one may not be real."], "caution": "Some of these results are doubtful; see the notes after them.", "values": {"magnetic_order": "ferromagnetic", "kind_of_order_is_decided_in_this_method": true, "net_moment_μB_per_formula_unit": 9.02, "magnetisation_T": 0.67, "site_moments_μB": {"Fe": 3.51, "Pd1": 0.3, "Pd2": 0.28, "Pd3": 0.29, "Pd4": 0.23, "Cu": 0.05}, "spin_polarisation_at_fermi_level_percent": -65, "list_of_orders": [{"order": "parallel spins", "energy_meV_per_magnetic_atom": 0}, {"order": "spins opposed in none of the Fe–Fe pairs at 2.93 Å, none at 4.57 Å and all at 5.83 Å", "energy_meV_per_magnetic_atom": 8.7}, {"order": "spins opposed in none of the Fe–Fe pairs at 2.93 Å, half at 4.57 Å and all at 5.83 Å", "energy_meV_per_magnetic_atom": 23}, {"order": "spins opposed in none of the Fe–Fe pairs at 2.93 Å, all at 4.57 Å and none at 5.83 Å", "energy_meV_per_magnetic_atom": 36}, {"order": "spins opposed in all of the Fe–Fe pairs at 2.93 Å, none at 4.57 Å and all at 5.83 Å", "energy_meV_per_magnetic_atom": 63}]}, "structure": {"cell": {"a": 13.646, "b": 3.938, "c": 6.12, "beta": 106.8}, "sites": [["Fe", "4i", 0.2768, 0, 0.3491], ["Pd", "4i", 0.0993, 0, 0.4597], ["Pd", "4i", 0.1788, 0, 0.9185], ["Pd", "4i", 0.3546, 0, 0.7978], ["Pd", "4i", 0.4559, 0, 0.2676], ["Cu", "2a", 0, 0, 0]], "relaxed_in": "r²SCAN", "starting_structure": "a calculated one from the Alexandria database"}, "ground_state": {"method": "r²SCAN", "program": "dft", "energy_above_hull_meV_per_atom": 27}, "notes_on_the_results": {"notes": ["By their coarse meshes of k-points, the list's energies can be several meV off.", "The polarisation is averaged over about 0.1 eV, and is negative since it favours the minority spin.", "This is the lowest state found from 15 collinear starts. The list's distances and energies, per Fe, are from rougher runs with fewer k-points, on the structure relaxed from parallel spins. With the full k-points, and relaxed only where that promised a gain, the best other state lies 5.5 meV per Fe higher. The list leaves out further states, from +42 up."]}}